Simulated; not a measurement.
{"formula": "HfCo2", "space_group": "Fd-3m", "property": "relaxed structure and ground state", "method": {"name": "LDA", "program": "dft", "in_general": "The crystal is relaxed with density functional theory in a plane-wave PAW code, using LDA, the local density approximation, with spin. DFT starts from a learned potential's guess (PET-MAD or PET-OMat) where that lies near the starting structure, and from the starting structure too where the guess goes far. A few collinear magnetic orders are tried wherever a moment survives, and the relaxation keeps the starting symmetry unless such an order lowers it. All this is at 0 K, for perfectly ordered crystals, without zero-point energy, spin–orbit coupling, a Hubbard U or long-range dispersion forces.", "caveats": ["Its PAW files were made for PBE, and in tests two programs' LDA formation energies typically differed by 0.01 eV per atom, and by 0.02 in oxides."]}, "values": {"volume_Å3_per_atom": 12.53, "density_g_per_cm3": 13.09, "formation_energy_eV_per_atom": -0.455, "band_gap_eV": 0.0, "magnetic_order": "none"}, "structure": {"origin_choice": 2, "cell": {"a": 6.7}, "sites": [["Hf", "8a", 0.125, 0.125, 0.125], ["Co", "16d", 0.5, 0.5, 0.5]], "relaxed_in": "LDA", "starting_structure": "a measured one from the Crystallography Open Database", "before_relaxation": {"space_group": "Fd-3m", "origin_choice": 2, "cell": {"a": 6.898}, "sites": [["Hf", "8a", 0.125, 0.125, 0.125], ["Co", "16d", 0.5, 0.5, 0.5]]}}, "measured": ["Measured at an unlisted temperature: a = 6.898 Å (Buschow et al., Journal of the Less-Common Metals 59, 61, 1978; COD 1524140). The relaxed volume is 8.4% smaller."], "notes_on_the_results": {"notes": ["Relaxed HfCo₂: space group Fd-3m, 6 atoms in the primitive cell, 12.53 Å³ per atom, 13.09 g/cm³", "Neighbours: Hf has 12 Co at 2.78 Å and 4 Hf at 2.90 Å. Co has 6 Co at 2.37 Å and 6 Hf at 2.78 Å [icosahedron].", "Formation energy: −0.455 eV per atom, from hcp Hf (space group P6_3/mmc) and ferromagnetic hcp Co (space group P6_3/mmc).", "Magnetism: no moments. No lower state came from starting with parallel or opposed spins.", "Band gap (LDA): none, so it is a metal. The density of states at the Fermi level, averaged over about 0.1 eV, is 1.33 per eV per atom."]}, "run_times": {"this_calculation": ["LDA single point, 11 runs: from 3 s (6 atoms, 432 k-points, light settings) to 23 s (12 atoms, 256 k-points, spin-polarised, light settings) on 4 vCPUs (AMD EPYC), summing to 96 s.", "LDA relaxation (6 atoms, 8×8×8 k-mesh, 4 steps): 5 s on 4 vCPUs (AMD EPYC).", "LDA single point with band energies (6 atoms, 9×9×9 k-mesh, bands at 108 k-points): 7 s on 4 vCPUs (AMD EPYC).", "Together these used 7.2 vCPU-minutes."]}}